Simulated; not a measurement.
{"formula": "C9H12ClCuN5O6", "space_group": "P-1", "property": "refractive index and optical absorption", "method": {"name": "r²SCAN+rVV10 by independent particles, moved to HSE06's gap, without excitons, local fields, phonons or spin–orbit coupling", "program": "dft", "known_error": "We have no test on magnets, and in our tests on 54 other crystals with direct gaps over 1.2 eV, it missed the refractive index measured below the gap by 3% on average."}, "notes": ["In a magnet one shift for all transitions is crude, and those within an ion's own shell, which colour many such crystals, are missing. Local fields would lower the index and the absorption most for light polarised perpendicular to its chains.", "The onsets share the error of HSE06's gap. In our tests on nine magnetic oxides of copper, HSE06's gap was always wider than the measured one, by 1.4 eV on average.", "Coordinates of k are in the reciprocal axes of the conventional cell.", "The remaining notes are on the crystal's structure and ground state.", "Without a U, the gap in r²SCAN+rVV10 of a compound with moments on an open d shell can be several times too narrow.", "r²SCAN+rVV10 can choose the wrong magnetic order, or give one to a crystal that really has none."], "values": {"refractive_index_at_long_wavelengths": 1.75, "electronic_permittivity": 3.06, "refractive_index_at_589_nm": 1.8, "refractive_index_at_589_nm_by_polarisation": {"at 17° from b": 1.55, "at 15° from a": 1.77, "at 13° from c": 2.04}, "birefringence_at_long_wavelengths": 0.423, "birefringence_at_589_nm": 0.483, "abbe_number": 21, "onset_of_direct_absorption_at_1_per_μm_eV": 3.69, "onset_above_band_gap_eV": 0.04, "onset_of_direct_absorption_at_10_per_μm_eV": 3.71, "direct_absorption_at_589_nm_per_μm": 0, "efficiency_of_an_ideal_solar_cell_0.5_μm_thick_by_direct_absorption_percent": 0.6}, "structure": {"cell": {"a": 6.745, "b": 6.991, "c": 15.762, "alpha": 85.49, "beta": 86.89, "gamma": 65.42}, "sites": [["Cu", "1a", 0, 0, 0], ["Cu", "1d", 0.5, 0, 0], ["C", "2i", 0.0492, 0.1445, 0.8178], ["C", "2i", 0.06, 0.214, 0.6361], ["C", "2i", 0.0643, 0.234, 0.544], ["C", "2i", 0.0607, 0.2636, 0.3683], ["C", "2i", 0.1314, 0.7086, 0.5866], ["C", "2i", 0.1276, 0.7249, 0.4985], ["C", "2i", 0.254, 0.2099, 0.4967], ["C", "2i", 0.2542, 0.2226, 0.4087], ["C", "2i", 0.3808, 0.1216, 0.8156], ["O", "2i", 0.1253, 0.6572, 0.9318], ["O", "2i", 0.2768, 0.9218, 0.0525], ["O", "2i", 0.2733, 0.3462, 0.0526], ["O", "2i", 0.42, 0.7274, 0.7455], ["O", "2i", 0.413, 0.5994, 0.286], ["O", "2i", 0.4622, 0.5191, 0.1535], ["N", "2i", 0.1198, 0.1009, 0.8959], ["N", "2i", 0.2101, 0.16, 0.7654], ["N", "2i", 0.2295, 0.1841, 0.6781], ["N", "2i", 0.3278, 0.0868, 0.8945], ["N", "2i", 0.4852, 0.4621, 0.2329], ["H", "2i", 0.0934, 0.773, 0.3333], ["H", "2i", 0.1099, 0.8344, 0.2012], ["H", "2i", 0.185, 0.542, 0.9766], ["H", "2i", 0.1407, 0.3332, 0.0752], ["H", "2i", 0.2488, 0.6345, 0.893], ["H", "2i", 0.279, 0.6749, 0.6204], ["H", "2i", 0.2749, 0.7042, 0.4615], ["H", "2i", 0.3381, 0.779, 0.0776], ["H", "2i", 0.3386, 0.3872, 0.0978], ["H", "2i", 0.4012, 0.1803, 0.53], ["H", "2i", 0.3998, 0.2035, 0.371], ["H", "2i", 0.4668, 0.8781, 0.2081], ["Cl", "2i", 0.0593, 0.2836, 0.2576]], "relaxed_in": "r²SCAN+rVV10", "starting_structure": "a measured one from the Crystallography Open Database"}, "ground_state": {"method": "r²SCAN+rVV10", "program": "dft", "energy_above_hull_meV_per_atom": 378, "magnetic_order": "ferrimagnetic"}, "notes_on_the_results": {"notes": ["Every transition is moved up by 1.72 eV, which makes the least direct gap 3.69 eV, as in HSE06. The band gap in HSE06 is 3.64 eV, and without phonons nothing is absorbed between the two.", "The transition across r²SCAN+rVV10's least direct gap, at the zone-boundary point k = (0.5, 0.5, 0.5), is weak: its Kane energy 2|p|²/m is 0.31 eV, as a mean over polarisations. The first transition at that point whose mean Kane energy is 1 eV or more lies 0.91 eV higher. But absorption is strong just above that gap, so the transition across the least direct gap doesn't describe the edge.", "Some polarisation reaches 1 per μm at 3.69 eV, and at 4.77 eV all of them do, a spread of 1.08 eV. The first polarisation lies at 8° from a and the last at 29° from b, 84° apart. In between, the strongest absorption falls back to 0.09 per μm, at 4.06 eV.", "Up to 11 eV, the mean ε₂, smoothed by 0.1 eV, has 6 peaks, of which the lowest in energy and the most prominent are 0.71 at 3.8 eV, 3.6 at 4.7 eV, 3.1 at 5.1 eV and 3.1 at 7.0 eV.", "The remaining notes are on the crystal's structure and ground state.", "Its opposed Cu moments are equal, as in an antiferromagnet, and it counts as ferrimagnetic only because no symmetry relates their sites."]}, "run_times": {"this_property": ["HSE06 single point with band energies (68 atoms, 12 k-points, bands at 6 k-points, spin-polarised): 60 s on 32 vCPUs (AMD EPYC).", "r²SCAN+rVV10 single point with independent-particle optics (68 atoms, 60 k-points, 30-point k-mesh for the optics, 299 bands, k·p interpolation between the k-points, spin-polarised): 3.1 min on 16 vCPUs (AMD EPYC).", "r²SCAN+rVV10 single point with independent-particle optics (68 atoms, 60 k-points, 1 k-point for the optics, 88 empty bands, spin-polarised): 3.5 min on 16 vCPUs (AMD EPYC).", "Together these used 2.3 vCPU-hours."]}}